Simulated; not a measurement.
{"material": "amorphous B₅₅C₄₅ at 1.719 g/cm³", "family": "covalent amorphous films", "design": {"base": "C", "second": "B", "second_percent": 55, "third": null, "third_percent": 0, "fourth": null, "fourth_percent": 0, "packing": 60}, "nominal_atomic_percent": {"B": 55.0, "C": 45.0}, "method": "One cell of this glass, which learned potentials quenched from the melt and DFT then relaxed. One cell's values scatter about the glass's. Springs hindered gas molecules from forming while it was hot, and where there is Si they also hinder any O from bonding to C or H. The density is an input. So fast a quench leaves far more dangling bonds than a real film has, and the composition may really crystallise or unmix. VASP then calculated the cells in r²SCAN+rVV10 at one k-point, without spin. A learned potential proposes how the ions follow a strain or a field, and directions in which it slides are pinned. That can leave one cell's modulus a fifth too high. The moduli are Voigt's averages, an upper bound. Neighbours are counted within 0.4 Å of the sum of their covalent radii but not across four-membered rings, and their means are over the atoms other than hydrogen. The mean bond length averages each kind of bond's median, and leaves out bonds to hydrogen. The formation energy is from the elements' crystals and molecules, with no correction. The electrons' responses are plain r²SCAN's. The spectrum is of independent electrons on a finer mesh, with the empty bands raised by HSE06's shift. The index is at 633 nm, from ε∞ in a finite field, with that spectrum's dispersion.", "check_against_measurements": {"summary": "Against measurements on deposited films, at their measured densities, this method's mean error, and its root-mean-square error in a change, were: Young's modulus 15% high and 31% (9 cases, and 4 with no value); index 31% high and 76% (10 cases, and 7 with no value); dielectric constant κ 4% low and 23% (13 cases, and 1 with no value). Over amorphous materials of all sorts, they were 1% high and 2% for 50 bond lengths, and 1% high and 13% for 53 coordination numbers. The index did no better than predicting no change. No formation energy or thermal conductivity was compared.", "properties": {"Young's modulus": {"bar": "missed, with an error in a change of 31%, against a bar of 22% and 143% for predicting no change", "least_change_taken_as_resolved": "37%"}, "dielectric constant κ": {"bar": "missed, with an error in a change of 23%, against a bar of 15% and 40% for predicting no change", "least_change_taken_as_resolved": "27%"}, "mean bond length": {"bar": "missed, with an error in a change of 2.7% among films, against a bar of 2% and 22% for predicting no change", "least_change_taken_as_resolved": "4%"}, "mean coordination number": {"bar": "missed, with an error in a change of 13% (15% among films), against a bar of 10% and 69% for predicting no change", "least_change_taken_as_resolved": "17%"}}, "failed": {"refractive index": "an error in a change of 76%, against a bar of 3.5% and 18% for predicting no change"}}, "atoms_in_the_cell": {"B": 54, "C": 44}, "density_g_per_cm3": 1.719, "youngs_modulus_gpa": 176.792, "mean_coordination": 3.816, "mean_bond_length_angstrom": 1.625, "formation_energy_ev_per_atom": 0.414, "pressure_gpa": -4.025, "bulk_modulus_gpa": 117.655, "shear_modulus_gpa": 70.741, "hse06_gap_between_levels_at_gamma_ev": 0.395, "failures": ["It gave no response to a field. Its gap in r²SCAN is under 0.25 eV, which is too narrow for a finite field."], "structure_from_the_learned_potential": {"cubic_cell_side_angstrom": 10.242, "positions_angstrom": {"B": [[2.649, 1.339, 0.427], [0.057, 2.646, 5.203], [7.991, 3.741, 4.977], [6.468, 4.747, 5.797], [7.916, 5.941, 7.816], [3.531, 8.104, 2.434], [8.408, 8.514, 7.513], [7.676, 8.605, 2.074], [0.464, 3.085, 1.183], [10.235, 0.545, 7.485], [9.168, 6.347, 6.18], [6.037, 1.332, 8.356], [8.546, 6.536, 0.429], [8.714, 5.373, 4.768], [3.228, 1.952, 1.854], [2.648, 0.205, 8.774], [9.883, 7.088, 9.084], [8.596, 9.085, 9.893], [1.951, 6.409, 6.544], [6.854, 0.529, 0.87], [6.467, 0.584, 3.473], [7.235, 3.455, 8.222], [8.828, 1.759, 9.987], [9.062, 4.501, 9.776], [8.984, 4.156, 3.59], [6.404, 2.114, 5.729], [1.893, 6.633, 2.098], [6.867, 2.957, 0.656], [0.774, 8.341, 2.133], [4.839, 0.971, 4.393], [10.053, 7.766, 0.886], [3.493, 9.01, 4.229], [1.409, 8.09, 6.129], [8.554, 4.58, 6.421], [8.857, 8.392, 3.534], [6.554, 9.817, 6.17], [2.297, 1.388, 4.403], [0.23, 4.704, 4.337], [2.04, 6.537, 3.737], [6.165, 8.675, 3.131], [1.278, 5.749, 5.013], [1.296, 9.387, 7.097], [0.83, 7.594, 4.539], [6.533, 7.294, 6.19], [1.49, 8.48, 0.27], [7.477, 6.574, 4.376], [7.325, 0.262, 8.53], [0.926, 5.886, 0.849], [3.49, 10.053, 6.222], [9.034, 5.173, 1.364], [3.134, 6.388, 4.97], [3.153, 7.555, 6.252], [4.789, 6.679, 4.453], [6.244, 3.041, 3.36]], "C": [[9.463, 8.548, 8.628], [0.487, 6.796, 6.004], [8.814, 5.915, 9.118], [6.115, 6.196, 5.113], [5.7, 1.754, 0.635], [1.171, 0.9, 0.108], [3.687, 0.938, 9.626], [5.631, 8.566, 6.387], [0.812, 7.08, 10.039], [8.384, 8.046, 0.805], [0.047, 4.51, 0.667], [8.761, 0.737, 7.068], [8.993, 3.041, 6.097], [0.095, 3.297, 3.745], [0.343, 9.557, 8.397], [2.438, 0.269, 7.22], [6.79, 2.212, 7.318], [7.946, 7.227, 6.839], [3.458, 0.295, 4.693], [1.014, 2.826, 2.693], [4.784, 1.84, 1.827], [0.045, 8.384, 3.484], [1.333, 9.839, 9.555], [5.013, 1.374, 9.547], [6.895, 9.934, 2.217], [8.255, 2.014, 6.823], [0.099, 1.787, 0.291], [2.193, 2.126, 2.999], [7.02, 3.592, 2.078], [8.003, 3.212, 9.667], [1.224, 1.691, 5.497], [5.367, 1.717, 3.126], [4.276, 8.678, 6.449], [6.426, 3.418, 4.888], [4.692, 8.077, 3.433], [2.317, 8.147, 1.626], [6.263, 0.658, 5.086], [8.164, 4.328, 2.285], [7.791, 9.871, 7.138], [1.261, 1.053, 6.757], [7.975, 0.325, 9.974], [7.457, 7.929, 3.589], [7.109, 4.709, 7.311], [2.424, 7.948, 4.689]]}}, "structure_relaxed_by_dft": {"cubic_cell_side_angstrom": 10.242, "positions_angstrom": {"B": [[2.567, 1.479, 0.407], [0.056, 2.625, 5.216], [7.987, 3.692, 4.976], [6.505, 4.724, 5.785], [7.923, 5.96, 7.811], [3.386, 7.896, 2.484], [8.386, 8.513, 7.52], [7.715, 8.628, 2.068], [0.449, 3.122, 1.191], [10.198, 0.541, 7.478], [9.182, 6.346, 6.229], [5.978, 1.39, 8.401], [8.54, 6.558, 0.394], [8.694, 5.309, 4.73], [3.205, 1.994, 1.823], [2.596, 0.228, 8.798], [9.879, 7.132, 9.115], [8.578, 9.124, 9.893], [1.997, 6.334, 6.451], [6.783, 0.512, 0.849], [6.468, 0.608, 3.462], [7.234, 3.47, 8.195], [8.77, 1.791, 9.997], [9.029, 4.552, 9.801], [8.927, 4.04, 3.575], [6.408, 2.079, 5.757], [1.986, 6.722, 2.083], [6.872, 2.995, 0.657], [0.706, 8.186, 2.213], [4.849, 0.961, 4.344], [10.03, 7.729, 0.934], [3.57, 9.012, 4.222], [1.49, 7.986, 6.317], [8.546, 4.574, 6.354], [8.851, 8.338, 3.669], [6.564, 9.783, 6.127], [2.304, 1.367, 4.4], [0.16, 4.695, 4.274], [2.184, 6.643, 3.75], [6.114, 8.635, 3.101], [1.206, 5.816, 4.831], [1.337, 9.308, 7.264], [0.872, 7.65, 4.607], [6.561, 7.253, 6.112], [1.49, 8.558, 0.273], [7.508, 6.533, 4.297], [7.255, 0.272, 8.524], [0.991, 5.943, 0.88], [3.517, 10.03, 6.227], [9.009, 5.214, 1.342], [3.217, 6.353, 5.036], [3.201, 7.551, 6.263], [4.818, 6.684, 4.45], [6.301, 3.019, 3.382]], "C": [[9.424, 8.559, 8.65], [0.513, 6.741, 5.999], [8.803, 5.936, 9.102], [6.158, 6.147, 5.049], [5.682, 1.725, 0.63], [1.092, 0.975, 0.126], [3.622, 0.988, 9.636], [5.667, 8.527, 6.328], [0.804, 7.136, 10.07], [8.4, 8.081, 0.791], [0.063, 4.571, 0.721], [8.742, 0.711, 7.055], [9.019, 3.017, 6.086], [0.097, 3.277, 3.722], [0.287, 9.58, 8.414], [2.434, 0.239, 7.221], [6.757, 2.218, 7.34], [7.992, 7.236, 6.792], [3.491, 0.297, 4.713], [1.03, 2.795, 2.685], [4.763, 1.829, 1.804], [0.026, 8.408, 3.618], [1.286, 9.913, 9.586], [4.97, 1.404, 9.538], [6.832, 9.896, 2.195], [8.273, 1.975, 6.797], [0.013, 1.839, 0.32], [2.211, 2.085, 3.015], [7.023, 3.597, 2.089], [7.97, 3.262, 9.665], [1.217, 1.644, 5.486], [5.37, 1.732, 3.1], [4.316, 8.667, 6.492], [6.43, 3.373, 4.921], [4.677, 8.032, 3.441], [2.266, 8.295, 1.622], [6.296, 0.627, 5.046], [8.172, 4.361, 2.259], [7.717, 9.86, 7.174], [1.245, 1.031, 6.745], [7.91, 0.339, 9.957], [7.441, 7.902, 3.531], [7.154, 4.725, 7.289], [2.507, 7.957, 4.776]]}}, "run_times": ["melt and quenches on learned NEPs in LAMMPS, and an anneal on PET-MAD-S 1.6, 6 runs (98 to 102 atoms): 3,216 to 5,613 s each on 4 vCPUs (AMD EPYC).", "r²SCAN+rVV10 relaxation in VASP, 4 runs (98 to 102 atoms): 411 to 1,648 s each on 16 vCPUs (AMD EPYC, Intel Xeon).", "r²SCAN response to a field in VASP (98 atoms): 959 s on 16 vCPUs (AMD EPYC).", "r²SCAN response to a field in VASP (again, by damped steps, as the Born charges had missed their sum rule) (98 atoms): 4,475 s on 16 vCPUs (AMD EPYC).", "a step, with no result: 374 s on 16 vCPUs (AMD EPYC).", "r²SCAN+rVV10 elastic constants in VASP, 3 runs (98 to 102 atoms): 977 to 1,977 s each on 16 vCPUs (AMD EPYC).", "HSE06 levels in VASP, 3 runs (98 to 102 atoms): 69 to 116 s each on 16 vCPUs (AMD EPYC).", "r²SCAN optical spectrum in VASP, 3 runs (98 to 102 atoms): 180 to 465 s each on 16 vCPUs (AMD EPYC, Intel Xeon).", "r²SCAN response to a field in VASP, with no result, 2 runs: 59 to 62 s each on 16 vCPUs (AMD EPYC).", "r²SCAN+rVV10 elastic constants in VASP, with no result: 226 s on 16 vCPUs (AMD EPYC)."]}